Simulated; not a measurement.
{"series": "Capture at the levels of Ca_Ga in β-Ga₂O₃", "what_changes": "the charge", "about": "These values are gathered from the members' own records, and the series may have further members that aren't given here. A pair of members is compared in the methods that have both. The methods disagree on it if two put it in opposite orders, each by more than any stated margin, and it's otherwise too close to tell if one is within that margin. Signs are counted likewise. A percentage is null where the mean size is within the margin. Agreement between methods doesn't show that they're right.", "quantities": [{"quantity": "the level above the valence band, in eV", "methods_and_checks": ["DFT, in supercells of 120 to 224 sites, with the screened hybrid HSE06, r²SCAN with 1/ε∞ of exact exchange (DD-r²SCAN), the middle-range hybrid HISS and plain r²SCAN. Each has its own band edges and its own curves, along the line between the two charges' minima. A small v is a vacancy. HSE06's levels passed their lab check, missing 55 measured ones, mostly in Si, Ge and GaN, by 0.13 eV on average (10% of the gap), while HISS's and r²SCAN's failed it. HSE06's differences within a host missed by 0.14 eV, nearly their own mean size, its only three in oxides were about 0.4 eV too shallow, and no gate oxide or silicon nitride was checked."], "members": [{"member": "(+1/0)", "note": "It lies on site 2 of Ga's 2 kinds (6 O at a mean 2.00 Å in the crystal). Its own record has further notes."}, {"member": "(0/-1)", "note": "It lies on site 2 of Ga's 2 kinds (6 O at a mean 2.00 Å in the crystal).", "HSE06": 0.77, "DD-r²SCAN": 1.56, "HISS": 1.39, "r²SCAN": 0.19}]}, {"quantity": "the mean of the two charges' relaxation energies, in eV", "methods_and_checks": ["DFT, in supercells of 120 to 224 sites, with the screened hybrid HSE06, r²SCAN with 1/ε∞ of exact exchange (DD-r²SCAN), the middle-range hybrid HISS and plain r²SCAN. Each has its own band edges and its own curves, along the line between the two charges' minima. A small v is a vacancy. These missed their lab check: 20 in HSE06, mostly in GaN, were too large by 0.17 eV on average (53% of their mean), as an offset and not a factor, though changes within a host were good to 28%."], "members": [{"member": "(+1/0)", "note": "It lies on site 2 of Ga's 2 kinds (6 O at a mean 2.00 Å in the crystal). Its own record has further notes. HSE06's rests on an extended curve."}, {"member": "(0/-1)", "note": "It lies on site 2 of Ga's 2 kinds (6 O at a mean 2.00 Å in the crystal). HSE06's and r²SCAN's rest on an extended curve.", "HSE06": 1.11, "DD-r²SCAN": 1.33, "HISS": 1.42, "r²SCAN": 0.37}]}, {"quantity": "the classical barrier to capturing an electron, in eV, where the level is in the gap and the curves give one under 2.5", "methods_and_checks": ["DFT, in supercells of 120 to 224 sites, with the screened hybrid HSE06, r²SCAN with 1/ε∞ of exact exchange (DD-r²SCAN), the middle-range hybrid HISS and plain r²SCAN. Each has its own band edges and its own curves, along the line between the two charges' minima. A small v is a vacancy. These missed their lab check: half of 16 in HSE06 were 0.12 to 2.3 eV where the measured activation energy is under 0.09, so a high one doesn't show that the real capture is slow."], "members": [{"member": "(+1/0)", "note": "It lies on site 2 of Ga's 2 kinds (6 O at a mean 2.00 Å in the crystal). Its own record has further notes. HSE06's is 1.1 to 2.0, by where the extension begins. DD-r²SCAN's and HISS's rest on an extended curve. In HSE06 the range of the electron's barrier includes an extension from a point at which two orbitals seem to mix, which tends to be too high."}, {"member": "(0/-1)", "note": "It lies on site 2 of Ga's 2 kinds (6 O at a mean 2.00 Å in the crystal)."}]}, {"quantity": "the classical barrier to capturing a hole, in eV, where the level is in the gap and the curves give one under 2.5", "methods_and_checks": ["DFT, in supercells of 120 to 224 sites, with the screened hybrid HSE06, r²SCAN with 1/ε∞ of exact exchange (DD-r²SCAN), the middle-range hybrid HISS and plain r²SCAN. Each has its own band edges and its own curves, along the line between the two charges' minima. A small v is a vacancy. These missed their lab check: half of 16 in HSE06 were 0.12 to 2.3 eV where the measured activation energy is under 0.09, so a high one doesn't show that the real capture is slow."], "members": [{"member": "(+1/0)", "note": "It lies on site 2 of Ga's 2 kinds (6 O at a mean 2.00 Å in the crystal). Its own record has further notes. HSE06's and DD-r²SCAN's rest on an extended curve.", "DD-r²SCAN": 0.0}, {"member": "(0/-1)", "note": "It lies on site 2 of Ga's 2 kinds (6 O at a mean 2.00 Å in the crystal). HSE06's, DD-r²SCAN's, HISS's and r²SCAN's rest on an extended curve.", "HSE06": 0.01, "HISS": 0.0}]}]}